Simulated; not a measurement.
{"formula": "Cs2PdPu3O12", "space_group": "R-3", "property": "electric field gradients and quadrupole couplings", "method": {"name": "r²SCAN+U (U = 1 eV on Pu)", "program": "dft", "known_error": "In our tests on 74 crystals, none a known magnet or with a U, 83 quadrupole couplings lay typically 10% from the measured ones, but small ones can be far off, and in four salts with nearly degenerate d orbitals Fe's Mössbauer splittings were mostly 1.6 to 3 times too large."}, "notes": ["The gradients are for atoms at rest. Vzz is the tensor's principal value of largest size. A coupling is the size of eQVzz/h, for the isotope's tabulated quadrupole moment Q (Stone, IAEA, INDC(NDS)-0833, 2021). A site's number counts its element's sites in the structure's order.", "Spin–orbit coupling is left out, which can move the gradients at and beside Pu. In our tests it moved some heavy elements' by next to nothing, and Bi's in Bi₂Se₃ by over half.", "The gradients are those of the magnetic state, whose order, uneven filling of the orbitals or slight distortion can give a site a gradient or an asymmetry that the structure's symmetry forbids. Where it makes a site's atoms differ, the largest is given. An NQR line leaves out the hyperfine field of that order, which would split it.", "The remaining notes are on the crystal's structure and ground state.", "With spin–orbit coupling a gap in r²SCAN+U is usually too narrow, so it needn't be nearer the real one than the gap without.", "r²SCAN+U can choose the wrong magnetic order, or give one to a crystal that really has none."], "caution": "Some of these results are doubtful; see the notes after them.", "structure": {"cell": {"a": 7.893, "c": 17.789}, "sites": [["Cs", "6c", 0, 0, 0.37], ["Pd", "3a", 0, 0, 0], ["Pu", "9d", 0.5, 0, 0.5], ["O", "18f", 0.0801, 0.514, 0.8593], ["O", "18f", 0.0893, 0.5437, 0.6063]], "relaxed_in": "r²SCAN+U (U = 1 eV on Pu)", "starting_structure": "a calculated one from the Alexandria database"}, "values": {"sites": {"Cs": {"Vzz_1e21_V_per_m2": 1.93, "asymmetry": 0.0, "isotope": "133Cs", "quadrupole_coupling_size_MHz": 0.16, "highest_NQR_line_MHz": 0.034}, "Pd": {"Vzz_1e21_V_per_m2": null}, "Pu": {"Vzz_1e21_V_per_m2": null}, "O1": {"Vzz_1e21_V_per_m2": 5.25, "asymmetry": 0.59, "Vzz_axis": "towards a neighbouring Pu", "isotope": "17O", "quadrupole_coupling_size_MHz": 3.25, "highest_NQR_line_MHz": 0.919}, "O2": {"Vzz_1e21_V_per_m2": 10.0, "asymmetry": 0.38, "Vzz_axis": "towards a neighbouring Pd", "isotope": "17O", "quadrupole_coupling_size_MHz": 6.22, "highest_NQR_line_MHz": 1.82}}}, "ground_state": {"method": "r²SCAN+U", "program": "dft", "energy_above_hull_meV_per_atom": 65, "magnetic_order": "ferromagnetic"}, "notes_on_the_results": {"notes": ["In 10²¹ V/m², Vzz comes out as +1.6 (asymmetry 0.00) at Pd. That isn't given as a value, since it's what is left of large parts that cancel, on which our codes have disagreed.", "In 10²¹ V/m², Vzz comes out as −36.9 (asymmetry 0.85) at Pu. That isn't given as a value, since the f shell may be partly filled, and this calculation can't be relied on for which of its orbitals are filled.", "By Löwdin's projections, O1's p orbital along the axis of Vzz holds 1.44 electrons, and the two across it 1.60 each on average; O2's p orbital along the axis of Vzz holds 1.42 electrons, and the two across it 1.63 each on average. These counts move charge from anions to cations, so they compare only between sites with like neighbours, and to about 0.03 electron. In our tests such counts followed large changes of a gradient, but not always those of about 10%.", "Where the asymmetry is near 1, Vzz's sign and axis say little.", "The remaining notes are on the crystal's structure and ground state.", "The crystal's relaxation began in space group R-3m with 18 atoms in the primitive cell, and didn't keep that symmetry.", "The ground state's moments on plutonium are the spins alone, without the orbital moments that spin–orbit coupling brings. The real moments on plutonium, and their order, may be quite different, or they may vanish.", "The electrons with a U may settle in several states, and this is the lowest that a search found in this cell. An order of f orbitals can distort a crystal far more here than it really does."]}, "run_times": {"this_property": ["r²SCAN+U single point with electric field gradients (18 atoms, 196 k-points, spin-polarised): 49 s on 16 vCPUs (Intel Xeon).", "r²SCAN+U single point (18 atoms, 196 k-points, spin-polarised): 53 s on 16 vCPUs (Intel Xeon).", "Together these used 27 vCPU-minutes."]}}